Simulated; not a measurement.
{"formula": "NiIrSbO6", "space_group": "P4_2nm", "property": "band gap", "method": {"name": "HSE06, without phonons or spin–orbit coupling", "program": "The DFT code (and the DFT code for the ground state's spin–orbit coupling)", "known_error": "In our tests on 44 magnetic insulators of 3d metals, HSE06 missed the measured gap, mostly an edge of absorption, by 0.7 eV on average, and was usually too wide."}, "notes": ["Whether the gap is direct is judged in the zone of the magnetic cell, which is twice as large as the crystal's primitive cell and folds its bands.", "Spin–orbit coupling, which is left out, may change this gap.", "An atomic sphere holds only a third to three quarters of a 4d or 5d ion's spin.", "The remaining notes are on the crystal's structure and ground state.", "The magnetic orders were compared without spin–orbit coupling, which is strong on Ir, and can change which is lowest.", "r²SCAN+U can choose the wrong magnetic order, or give one to a crystal that really has none."], "caution": "Some of these results are doubtful; see the notes after them.", "structure": {"cell": {"a": 4.574, "c": 9.334}, "sites": [["Ni", "2a", 0, 0, 0], ["Ir", "2a", 0, 0, 0.3356], ["Sb", "2a", 0, 0, 0.6685], ["O", "4c", 0.1909, 0.1909, 0.4981], ["O", "4c", 0.1934, 0.1934, 0.1701], ["O", "4c", 0.2015, 0.2015, 0.8314]], "relaxed_in": "r²SCAN+U (U = 2.4 eV on Ni)", "starting_structure": "a calculated one from the Alexandria database"}, "values": {"band_gap_eV": 1.7, "gap_type": "indirect", "least_direct_gap_eV": 1.75, "band_gap_with_spin_orbit_eV": null, "sizes_of_the_largest_moments_within_atomic_spheres_μB": {"Ni": 1.69, "Ir": 0.86, "O": 0.14}}, "ground_state": {"method": "r²SCAN+U", "program": "The DFT code, and the DFT code for spin–orbit coupling, in r²SCAN's locally collinear form", "energy_above_hull_meV_per_atom": 34, "band_gap_eV": 0.64, "band_gap_with_spin_orbit_eV": 0.58, "magnetic_order": "antiferromagnetic"}, "notes_on_the_results": {"notes": ["HSE06 can hold up moments and open a false gap in a compound of a 4d or 5d metal that is really a metal, as many ruthenates and molybdates are.", "HSE06 with spin–orbit coupling isn't set up here for magnets. The change that the coupling makes in r²SCAN+U would leave a gap of 1.64 eV, but what it does to this partly filled shell there needn't hold in HSE06.", "The remaining notes are on the crystal's structure and ground state.", "That build's U acts on slightly different orbitals, and its runs started from the ground state's moments, but not from its filling of the orbitals. The two runs' gaps are 0.60 eV with the coupling and 0.66 eV without it, and the gap that is given adds that change to the ground state's own.", "With spin–orbit coupling, Ir's spin density can point many ways within each atom, and r²SCAN has no unique form for that. The run with it takes the locally collinear form, which follows the spin's direction at each point. The gap and Ir's spin can depend strongly on that choice, and on the code. The projected form, which is the DFT code's default and takes only the spin along one axis, tends to give narrower gaps, and the multicollinear form wider ones. None is known to be the most accurate."]}, "run_times": {"this_property": ["HSE06 single point with band energies (36 atoms, 32 k-points, bands at 4 k-points, spin-polarised): 2.3 min on 32 vCPUs (AMD EPYC)."]}}